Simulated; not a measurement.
{"formula": "Cs2Ru(NO)Cl5·2H2O", "space_group": "P2_1/c", "property": "a calculation that gave no result", "of": {"calculation": "Bader's analysis"}, "method": {"name": "Bader's analysis, for the crystal as relaxed in r²SCAN", "program": "dft"}, "notes": ["The remaining notes are on the crystal's structure and ground state.", "The gap in r²SCAN is typically 20 to 30% too narrow, by our tests."], "structure": {"cell": {"a": 11.91, "b": 7.057, "c": 16.197, "beta": 103.85}, "sites": [["Cs", "4e", 0.047, 0.0374, 0.3404], ["Cs", "4e", 0.3402, 0.6523, 0.4168], ["Ru", "4e", 0.2931, 0.1587, 0.5971], ["O", "4e", 0.1415, 0.1935, 0.0436], ["O", "4e", 0.2304, 0.656, 0.7478], ["O", "4e", 0.4929, 0.5614, 0.1698], ["N", "4e", 0.4134, 0.0286, 0.6409], ["H", "4e", 0.0898, 0.1429, 0.078], ["H", "4e", 0.1271, 0.1158, 0.9911], ["H", "4e", 0.2195, 0.7734, 0.1951], ["H", "4e", 0.2561, 0.533, 0.733], ["Cl", "4e", 0.0516, 0.5318, 0.3816], ["Cl", "4e", 0.1794, 0.6214, 0.0594], ["Cl", "4e", 0.2335, 0.1801, 0.7269], ["Cl", "4e", 0.3313, 0.1617, 0.4593], ["Cl", "4e", 0.3888, 0.0439, 0.1253]], "relaxed_in": "r²SCAN", "starting_structure": "a measured one from the Crystallography Open Database"}, "ground_state": {"method": "r²SCAN", "program": "dft", "energy_above_hull_meV_per_atom": 15, "magnetic_order": "none"}, "notes_on_the_results": {"notes": ["The DFT code has no result, since this run didn't finish."]}, "run_times": {"this_calculation": ["r²SCAN single point with Bader charges, stopped by an error, 3 runs (64 atoms, 36 k-points): 7.3 to 12 min each on 16 vCPUs, summing to 31 min."]}}